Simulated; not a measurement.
{"formula": "K2Pa2O5F2", "space_group": "I4/mmm", "property": "effective masses", "method": {"name": "r²SCAN without spin–orbit coupling or phonons, as the bare bands' conductivity masses, averaged over each edge's carriers at 300 K", "program": "The DFT code and BoltzTraP2 26.3.1"}, "notes": ["A carrier's mass is the harmonic mean over directions.", "The distance to the next band is the least at one k-point, among the states within 0.1 eV of the edge.", "A density-of-states mass gives the effective density of states at 300 K, and can lie under the conductivity mass where a band isn't parabolic.", "Values are capped at 50 mₑ. A heavier mass is only rough, and the interpolation's noise can make it far too light.", "In reality an actinide's 5f bands are much changed by spin–orbit coupling and by correlation, which are left out, so the figures for any edge that is made of them are only a rough guide.", "Coordinates of k are in the reciprocal axes of the conventional cell.", "The remaining notes are on the crystal's structure and ground state.", "Few compounds of Pa have been made, so a missing competing phase is likelier than usual.", "Where empty 5f levels set the gap, that in r²SCAN can be far narrower than a hybrid functional's, and we haven't tested it against measurement.", "With spin–orbit coupling a gap in r²SCAN is usually too narrow, so it needn't be nearer the real one than the gap without."], "caution": "Some of these results are doubtful; see the notes after them.", "structure": {"cell": {"a": 4.253, "c": 22.807}, "sites": [["K", "4e", 0, 0, 0.3107], ["Pa", "4e", 0, 0, 0.0929], ["O", "2a", 0, 0, 0], ["O", "8g", 0, 0.5, 0.1073], ["F", "4e", 0, 0, 0.1961]], "relaxed_in": "r²SCAN", "starting_structure": "a calculated one from the Alexandria database"}, "values": {"electron_mass_mₑ": 13, "electron_masses_by_direction_mₑ": {"in the ab plane": 8.8, "along c": "over 50"}, "electron_density_of_states_mass_mₑ": 9.8, "effective_density_of_conduction_states_at_300_K_per_cm3": 7.7e+20, "conduction_bottom_at": "zone-boundary point k = (0.5, 0.5, 0)", "distance_to_the_next_conduction_band_eV": 0.05, "hole_mass_mₑ": 0.98, "hole_masses_by_direction_mₑ": {"in the ab plane": 0.65, "along c": "over 50"}, "hole_density_of_states_mass_mₑ": 3.5, "effective_density_of_valence_states_at_300_K_per_cm3": 1.6e+20, "valence_top_at": "Γ", "distance_to_the_next_valence_band_eV": 0.0}, "ground_state": {"method": "r²SCAN", "program": "dft", "energy_above_hull_meV_per_atom": 54, "magnetic_order": "none"}, "notes_on_the_results": {"notes": ["Electrons, whose edge lies at the zone-boundary point k = (0.5, 0.5, 0): 8.78 mₑ in the ab plane and over 100000 along c, with a harmonic mean of 13.2. Their density-of-states mass, with all bands and valleys, is 9.77 mₑ. At the edge's own wavevector, the next band lies 0.12 eV higher. Among the states within 0.1 eV of the edge, that vertical distance falls to about 0.05 eV.", "Holes, whose edge lies at Γ: 0.65 mₑ in the ab plane and over 1300 along c, with a harmonic mean of 0.98. Their density-of-states mass, with all bands and valleys, is 3.49 mₑ. Two bands meet at the edge, to within 5 meV."], "on_the_method": {"known_error": "We have no test on bands as narrow as its electrons', whose masses depend strongly on the functional, and whose real carriers often hop as small polarons."}}, "run_times": {"this_property": ["r²SCAN single point with band energies, 2 runs (11 atoms, 49 k-points): 5 s (bands at 2 k-points) and 17 s (bands at 35 k-points) on 4 vCPUs (Intel Xeon).", "r²SCAN single point with band energies, 5 runs (11 atoms, 49 k-points): from 8 s (bands at 243 k-points) to 17 s (bands at 320 k-points) on 16 vCPUs (Intel Xeon), summing to 56 s.", "BoltzTraP2, band interpolation and Boltzmann transport (11 atoms, 10 bands, 639 irreducible k-points): 15 s on 4 vCPUs (AMD EPYC).", "Together these used 17 vCPU-minutes."]}}